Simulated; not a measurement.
{"formula": "Sn3N4", "space_group": "Fd-3m", "property": "point defect", "of": {"defect": "Nd on Sn's site", "site": ["Sn", "8a", 0.125, 0.125, 0.125]}, "method": {"name": "HSE06 supercell at one k-point, with the atoms held where r²SCAN left them after a search in PBEsol, and corrected for its size, with the 4f electrons of Nd held in the core, as many as Nd³⁺ has", "program": "VASP 6.6.1, with our DFT code for the band gap and the permittivities, and pydefect 0.10.1 for the correction", "known_error": "This sort of defect wasn't checked systematically, but donors' levels deeper than 0.1 eV were 0.3 eV from measured ones on average, and anion vacancies' 0.5 eV; any level at which the 4f shell of Nd gains or loses an electron is missing, and so is any charge that needs one."}, "notes": ["VASP then ran HSE06 on three of the defect's structures and on the perfect cell, with the atoms held. Those are the states that were stable in r²SCAN or might become so, and the hybrid hasn't tested any other charge. The valence-band top is the perfect cell's highest level, moved by r²SCAN's step from its k-point to the true top, and the gap of 1.6 eV is HSE06's by our DFT code. These values leave out spin–orbit coupling, which hardly changes the ground state's gap.", "The 4f electrons of Nd are held in the core, so any band edge, level or trapping that they would bring is left out.", "Only the nearest neighbours are listed, so longer bonds may be left out."], "caution": "Some of these results are doubtful; see the notes after them.", "structure": {"origin_choice": 2, "cell": {"a": 9.037}, "sites": [["Sn", "8a", 0.125, 0.125, 0.125], ["Sn", "16d", 0.5, 0.5, 0.5], ["N", "32e", 0.259, 0.259, 0.259]], "relaxed_in": "r²SCAN", "starting_structure": "a calculated one from the Materials Project"}, "values": {"host_band_gap_eV": 1.64, "stable_charges": [0, -1], "transition_levels": [{"charges": "0/-1", "above_valence_band_eV": null, "below_conduction_band_eV": null}]}, "ground_state": {"method": "r²SCAN", "program": "our DFT code", "energy_above_hull_meV_per_atom": 89, "magnetic_order": "none"}, "notes_on_the_results": {"notes": ["Charges from +1 to −1 were calculated, in a supercell of 84 atoms whose images lie 11.1 Å apart. There, at one mean-value k-point, away from Γ, VASP relaxed eleven defect structures with PBEsol, and then, with r²SCAN, the best at each charge that the defect held. A relaxation stops, often at its first step in the second functional, once it is predicted to gain under 4 meV more in the first or 8 meV in the second, and that gain is counted. One that runs out of steps may have up to 50 meV left. The size correction (after Kumagai and Oba) uses a static permittivity of 15.4. Of two sites it is on the one that is lowest at a charge of −1, by 1.36 eV in PBEsol. Its other charges were started only there, and on another site its levels may differ.", "A carrier is widely spread in the hybrid. In so small a cell its exchange with itself and the size correction then make its level too deep, so that isn't settled. In our tests such acceptors came out 0.15 to 0.35 eV deeper than measured.", "As the Fermi level rises through the gap, the defect's charge goes from 0 to −1. (0/−1) isn't settled, and came out 0.29 eV above the valence-band top and 1.35 eV below the conduction-band bottom. No positive state was found to be stable in the gap (though the crossing (+1/0) lies only 0.25 eV inside the valence band).", "Counting from the valence-band top, the study from r²SCAN's energies, in the same gap, has (0/−1) shallow, about 0.074 eV from the valence-band top by a hydrogen-like model.", "At a charge of −1, it has 4 N at 2.29 Å, where Sn had 4 N at 2.10 Å. At a charge of 0, with one unpaired electron, it has 4 N at 2.27 Å, where Sn had 4 N at 2.10 Å.", "At a charge of 0 a carrier has a wide orbital, which in so small a cell gains up to 0.12 eV too much by exchange with itself, so it may be bound that much less.", "The remaining notes are on the crystal's structure and ground state.", "At its size, the gap in r²SCAN is typically 20 to 40% too narrow, by our tests, and can be under half the real one."]}, "run_times": {"this_property": ["Our DFT code, HSE06 single point with band energies (14 atoms, 5×5×5 k-mesh, bands at 1 k-point): 50 s on 16 vCPUs (AMD EPYC).", "Our DFT code, r²SCAN single point with band energies (14 atoms, 5×5×5 k-mesh, bands at 4 k-points): 6 s on 4 vCPUs (AMD EPYC).", "Our DFT code, r²SCAN DFPT Γ-point phonons, permittivity and Born charges with their ground state (14 atoms, 5×5×5 k-mesh, 7×7×7 k-mesh for the density and further k-points of its own for the field's response): 85 s on 4 vCPUs (AMD EPYC 9R45).", "pydefect, finite-size charge corrections, 13 runs: 2 to 4 s each on 4 vCPUs, summing to 34 s.", "Its runs, timed or not, include those on the perfect crystal, and the semilocal search for the defect's structures."]}}